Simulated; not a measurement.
{"formula": "MgFeTiO4", "space_group": "P4_122", "property": "relaxed structure and formation energy", "method": {"name": "r²SCAN+U (U = 2.5 eV on Fe and 1.4 eV on Ti)", "program": "dft", "known_error": "On oxides and halides with a U in our tests, it missed measured formation enthalpies by 0.03 eV per atom and volumes by 1% on average. Its competing phases and elements may have used any of our builds. Put on one zero, their energies agreed within 0.13 meV per atom in nine of ten, but about one magnetic run in fifty ended in another state."}, "notes": ["A learned potential took the relaxation's first steps, and DFT finished it. No distortion of lower symmetry was looked for, except any that an order of spins or orbitals brings, so the crystal may be unstable against one.", "The hull is built from a list of measured and predicted phases of these elements, in the same method. Most of those were relaxed by a learned potential and then loosely by DFT, which in a few left the potential's cell as it was.", "The energies of the metals with a U, and of O₂, F₂ and Cl₂, each have a shift that is fitted to measured formation enthalpies.", "A label such as O1 counts that element's sites, in the structure's order.", "The formation energy is relative to hcp Mg, Fe's fitted energy, Ti's fitted energy and O₂'s fitted energy.", "Its gap is called direct or indirect in the zone of the magnetic cell, which is twice as large as the crystal's primitive cell and folds its bands.", "In our tests on oxides, the gap in r²SCAN with a U missed measured ones by 0.5 eV on average, and was about as often too wide as too narrow.", "r²SCAN+U can choose the wrong magnetic order, or give one to a crystal that really has none."], "caution": "Some of these results are doubtful; see the notes after them.", "structure": {"cell": {"a": 6.057, "c": 8.338}, "sites": [["Mg", "4a", 0, 0.2476, 0], ["Fe", "4c", 0.2481, 0.2481, 0.375], ["Ti", "4b", 0.5, 0.2404, 0], ["O", "8d", 0.0315, 0.2641, 0.7518], ["O", "8d", 0.2603, 0.4771, 0.9856]], "relaxed_in": "r²SCAN+U (U = 2.5 eV on Fe and 1.4 eV on Ti)", "before_relaxation": {"source": "a calculated one from the Open Quantum Materials Database", "space_group": "P4_122", "cell": {"a": 6.029, "c": 8.336}, "sites": [["Mg", "4a", 0, 0.248, 0], ["Fe", "4c", 0.2484, 0.2484, 0.375], ["Ti", "4b", 0.5, 0.2409, 0], ["O", "8d", 0.0293, 0.2619, 0.753], ["O", "8d", 0.2591, 0.4786, 0.9865]]}}, "values": {"formation_energy_eV_per_atom": -2.731, "energy_above_hull_meV_per_atom": 4, "band_gap_eV": 1.87, "gap_is_direct": false, "least_direct_gap_eV": 1.9, "density_g_per_cm3": 4.17, "volume_Å3_per_atom": 10.93, "magnetic_order": "antiferromagnetic", "kind_of_order_is_decided_in_this_method": true, "net_moment_μB_per_formula_unit": 0.0, "dimensions_of_bonding": 3, "is_polar": false, "nearest_neighbours_Å": {"Ti–O": 1.91, "Fe–O": 2.0, "Mg–O": 2.07}, "neighbours": {"Mg": "6 O (2 at 2.07, 2 at 2.08 and 2 at 2.11 Å) [MgO₆ octahedron, angles 81 to 101°]", "Fe": "4 O (2 at 2.00 and 2 at 2.03 Å) [FeO₄ tetrahedron, angles 106 to 113°]", "Ti": "6 O (2 at 1.91, 2 at 1.97 and 2 at 2.04 Å) [TiO₆ octahedron, angles 81 to 97°]", "O1": "1 Ti at 1.91 Å, 1 Fe at 2.00 Å and 2 Mg at 2.07 and 2.08 Å", "O2": "2 Ti at 1.97 and 2.04 Å, 1 Fe at 2.03 Å and 1 Mg at 2.11 Å"}, "shortest_distances_of_other_pairs_Å": {"Mg–Ti": 2.97, "Mg–Mg": 2.97, "Ti–Ti": 3.05, "Mg–Fe": 3.47, "Fe–Ti": 3.48, "Fe–Fe": 3.66}, "lowest_mixture_of_other_formulas": [{"formula": "MgTiO3", "space_group": "R-3", "share_of_atoms": 0.714, "formation_energy_eV_per_atom": -3.251, "structure_is_from": "the Materials Project"}, {"formula": "Fe3O4", "space_group": "Imma", "share_of_atoms": 0.25, "formation_energy_eV_per_atom": -1.65, "structure_is_from": "the Materials Project"}, {"formula": "Fe", "share_of_atoms": 0.036}], "energy_above_that_mixture_meV_per_atom": 4}, "notes_on_the_results": {"notes": ["Through its 6 O, Mg shares edges with 2 Mg and 4 Ti, and corners with 6 Fe. Through its 4 O, Fe shares corners with 6 Mg and 6 Ti. Through its 6 O, Ti shares edges with 4 Mg and 2 Ti, and corners with 6 Fe.", "Another structure of this formula, one from the Materials Project in space group Cm, lies 83 meV per atom above the crystal.", "The lowest calculated mixture of competing phases rests on the fitted energy of Fe, with which that metal's compounds are usually off by 0.1 eV for each of its atoms, and seldom by over 0.3. Alloys and other metal-rich compounds of Fe are left out in r²SCAN+U, and one of them might lower the mixture.", "Occupations of the d shells' natural orbitals, out of 1 for each spin, with U = 2.5 eV on Fe and 1.4 eV on Ti: Fe, majority 1.00, 0.99 × 4 and minority 0.98, 0.09, 0.08, 0.06, 0.04; Ti, 0.30 × 2, 0.17, 0.16 × 2 in both spins.", "The electrons with a U may settle in several states, and this is the lowest that a search found in this cell."]}, "run_times": {"relaxation_and_ground_state": ["The learned potential PET-OMat, first guess at the structure, which DFT may not use (28 atoms): 10 s on 4 vCPUs (AMD EPYC).", "r²SCAN+U single point, 7 runs (28 atoms): from 15 s (36 k-points, light settings) to 55 s (36 k-points, spin-polarised) on 4 vCPUs (AMD EPYC), summing to 3.5 min.", "r²SCAN+U single point, 16 runs (spin-polarised): from 11 s (56 atoms, 16 k-points, light settings) to 1.9 min (56 atoms, 90 k-points) on 16 vCPUs (AMD EPYC), summing to 9.6 min.", "r²SCAN+U search for the lowest filling of the orbitals, 2 runs (spin-polarised, light settings): 76 s (56 atoms, 4 k-points) and 4.3 min (28 atoms, 8 k-points) on 4 vCPUs (AMD EPYC).", "r²SCAN+U relaxation (28 atoms, 36 k-points, spin-polarised, 6 steps): 22 s on 16 vCPUs (AMD EPYC).", "r²SCAN+U single point with band energies, 3 runs (56 atoms, 90 k-points, spin-polarised): from 65 s (bands at 6 k-points) to 1.8 min (bands at 16 k-points) on 16 vCPUs (AMD EPYC), summing to 4.2 min.", "Together these used 4.4 vCPU-hours."]}}